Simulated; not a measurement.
{"material": "amorphous Hf₆₅Si₂₂Y₁₃ oxide", "family": "amorphous high-κ oxides", "design": {"base": "Hf", "second": "Si", "second_percent": 22, "third": "Y", "third_percent": 13, "fourth": null, "fourth_percent": 0, "nitrogen": 0}, "nominal_atomic_percent": {"Hf": 22.15, "O": 65.93, "Si": 7.5, "Y": 4.43}, "method": "The learned potential PET-MAD-S 1.6 cooled 6 melts of about 99 atoms (starting temperature 3900 to 4500 K) at 85 to 99 K/ps, with its pressure corrected to DFT's, to 45% of their starting temperature, and then to 300 K in a few ps. r²SCAN+rVV10 then relaxed each glass's atoms and volume at 0 K. Springs kept the hot anions from pairing. So fast a quench leaves more disorder than a real glass has, and the composition may really crystallise or unmix. VASP then calculated the cells in r²SCAN+rVV10 at one k-point, without spin. A cell counts as relaxed if no force is over 0.15 eV/Å. A learned potential proposes how the ions follow a strain or a field, and directions in which it slides are pinned. That can leave one cell's modulus a fifth too high. The moduli are Voigt's averages, an upper bound. Neighbours are counted within 1.32 times the cation's usual distance to its three nearest anions, and their means are over the cations. The mean bond length averages each kind of bond's median. The formation energy is from the elements' crystals and molecules, whose runs had their own cutoff and k-meshes, with no correction. The electrons' responses are plain r²SCAN's. The spectrum is of independent electrons on a finer mesh, with the empty bands raised by HSE06's shift. Tauc's line is fitted where α is 30,000 to 200,000 per cm, and no gap is given where it ends well below the cells' lowest transitions. The index is at 633 nm, from ε∞ in a finite field, with that spectrum's dispersion.", "check_against_measurements": {"summary": "Against measurements on dense films and bulk glasses of oxides and oxynitrides, this method's mean error, and its root-mean-square error in a change, were: density 1% low and 5% (45 cases); Young's modulus 18% low and 21% (29 cases); index 1% high and 3% (34 cases); dielectric constant κ 3% low and 37% (76 cases); Tauc gap 13% low and 23% (31 cases, and 1 with no value). Over amorphous materials of all sorts, they were 1% high and 2% for 50 bond lengths, and 1% high and 13% for 53 coordination numbers. No formation energy or thermal conductivity was compared.", "properties": {"density": {"bar": "met", "least_change_taken_as_resolved": "12%"}, "Young's modulus": {"bar": "missed, with an error in a change of 21% (23% among films), against a bar of 11% and 64% for predicting no change", "least_change_taken_as_resolved": "26%"}, "refractive index": {"bar": "missed, with an error in a change of 4.1% among films, against a bar of 3.5% and 19% for predicting no change", "least_change_taken_as_resolved": "7%"}, "dielectric constant κ": {"bar": "missed, with an error in a change of 37% (45% among films), against a bar of 15% and 90% for predicting no change", "least_change_taken_as_resolved": "57%"}, "Tauc gap": {"bar": "missed, with an error in a change of 23%, against a bar of 9% and 39% for predicting no change", "least_change_taken_as_resolved": "26%"}, "mean bond length": {"bar": "missed, with an error in a change of 2.7% among films, against a bar of 2% and 22% for predicting no change", "least_change_taken_as_resolved": "4%"}, "mean coordination number": {"bar": "missed, with an error in a change of 13% (15% among films), against a bar of 10% and 69% for predicting no change", "least_change_taken_as_resolved": "17%"}}}, "density_g_per_cm3": {"mean": 7.344, "standard_error": 0.05, "cells": 6}, "youngs_modulus_gpa": {"mean": 128.414, "standard_error": 3.683, "cells": 6}, "refractive_index": {"mean": 1.951, "standard_error": 0.009, "cells": 4}, "static_dielectric_constant": {"mean": 14.661, "standard_error": 0.682, "cells": 4}, "tauc_gap_ev": {"mean": 5.609, "standard_error": 0.098, "cells": 4}, "mean_coordination": {"mean": 5.813, "standard_error": 0.04, "cells": 6}, "mean_bond_length_angstrom": {"mean": 2.063, "standard_error": 0.006, "cells": 6}, "formation_energy_ev_per_atom": {"mean": -3.562, "standard_error": 0.008, "cells": 6}, "reuss_lower_bound_on_youngs_modulus_gpa": 118.534, "neighbours": {"Hf": {"O": {"number": 6.22, "median_distance_angstrom": 2.105}}, "O": {"Hf": {"number": 2.089, "median_distance_angstrom": 2.105}, "Si": {"number": 0.458, "median_distance_angstrom": 1.629}, "Y": {"number": 0.455, "median_distance_angstrom": 2.31}}, "Si": {"O": {"number": 4.0, "median_distance_angstrom": 1.629}}, "Y": {"O": {"number": 6.885, "median_distance_angstrom": 2.31}}}, "spectrum": {"note": "Near and below the gap it includes the defect states that so fast a quench leaves.", "photon_energy_ev": [4.6, 5.1, 5.6, 6.1, 6.6, 7.1, 7.6, 8.1, 8.6], "epsilon_2": [0.0, 0.001, 0.037, 0.255, 0.875, 1.968, 3.265, 3.994, 4.321]}, "notes_on_the_results": {"remarks": ["HSE06's highest filled and lowest empty levels at Γ, which may be a defect's, lie 5.44, 5.24, 5.68, 5.52 eV apart in the cells. It puts the six levels on each side of the gap 1.13 eV further apart, on average, than r²SCAN does.", "Tauc's line is fitted to the cells' mean r²SCAN spectrum of independent electrons, raised by that much, where α is 30,000 to 200,000 cm⁻¹. α first reaches 10,000 cm⁻¹ at 5.85 eV and 100,000 cm⁻¹ at 6.55 eV.", "The cells' own indices are 1.961, 1.954, 1.925, 1.962, and those cells' mean density is 7.324 g/cm³."]}, "run_times": ["melt and quench on the learned potential PET-MAD-S 1.6 (with VASP's single points, to correct its pressure), 6 runs (97 to 102 atoms): 7,162 to 8,321 s each on 4 vCPUs (AMD EPYC).", "r²SCAN+rVV10 relaxation in VASP, 6 runs (97 to 102 atoms): 331 to 1,565 s each on 16 vCPUs (AMD EPYC, Intel Xeon).", "r²SCAN response to a field in VASP, 4 runs (97 to 102 atoms): 1,129 to 1,805 s each on 16 vCPUs (AMD EPYC, Intel Xeon).", "r²SCAN+rVV10 force constants in VASP, 4 runs (97 to 102 atoms): 681 to 1,827 s each on 16 vCPUs (AMD EPYC, Intel Xeon).", "r²SCAN+rVV10 elastic constants in VASP, 6 runs (97 to 102 atoms): 759 to 1,452 s each on 16 vCPUs (AMD EPYC, Intel Xeon).", "HSE06 levels in VASP, 4 runs (97 to 102 atoms): 171 to 609 s each on 16 vCPUs (AMD EPYC).", "r²SCAN optical spectrum in VASP, 4 runs (97 to 102 atoms): 573 to 972 s each on 16 vCPUs (AMD EPYC, Intel Xeon)."]}